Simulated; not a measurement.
{"formula": "WS2", "space_group": "P6_3/mmc", "property": "point defect", "of": {"defect": "H on S's site"}, "method": {"name": "r²SCAN+rVV10 supercell at one k-point, searched from several starting structures in PBEsol, corrected for its size, and set against HSE06's band edges, with the energies of the states that are stable or nearly so from a larger supercell of 114 atoms", "program": "VASP 6.6.1, with our DFT code for the band edges and the permittivity, our DFT code for the search for higher spins, and pydefect 0.10.1 for the correction", "known_error": "This sort of defect wasn't checked systematically, but donors' levels deeper than 0.1 eV were 0.4 eV from measured ones on average, and anion vacancies' 0.6 eV; formation energies were 0.5 eV off for Schottky and Frenkel pairs, nearly all in halides, and a like calculation of neutral oxygen vacancies was 0.8 eV off; those tests had no larger supercell."}, "notes": ["Charges from +1 to −3 were calculated, in a supercell of 54 atoms whose images lie 9.5 Å apart. There, at one mean-value k-point, away from Γ, VASP relaxed 16 defect structures with PBEsol, and then, with r²SCAN+rVV10, the best at each charge that the defect held. A relaxation stops, often at its first step in the second functional, once it is predicted to gain under 4 meV more in the first or 8 meV in the second, and that gain is counted. One that runs out of steps may have up to 50 meV left. The size correction (after Kumagai and Oba) uses a static permittivity of 5.4 to 13.3 by axis.", "H₂ is taken as no richer than at 1000 K and 1 bar, and all else is at 0 K. Steam and hydrogen's other gaseous compounds are counted only as solids at 0 K, so in a crystal that hydrogen reduces easily the true formation energy is higher.", "Only the nearest neighbours are listed, so longer bonds may be left out.", "The remaining notes are on the crystal's structure and ground state.", "The gap in r²SCAN+rVV10 is typically 20 to 30% too narrow, by our tests."], "caution": "Some of these results are doubtful; see the notes after them.", "values": {"host_band_gap_eV": 1.58, "stable_charges": null, "transition_levels": [{"charges": "+1/0", "above_valence_band_eV": null, "below_conduction_band_eV": null}, {"charges": "0/-1", "above_valence_band_eV": 1.01, "below_conduction_band_eV": 0.56}], "formation_energy_with_fermi_level_at_valence_band_top_eV": {"+1": null, "0": 2.38, "-1": 3.4, "-2": 5.17}, "formation_energy_with_fermi_level_in_mid_gap_eV": 2.38, "growth_for_these_energies": {"favours_the_defect": "most", "chemical_potentials_from_elements_at_0_K_eV": {"H": -0.71, "S": -1.38}, "in_equilibrium_with": ["H₂ gas at 1000 K and 1 bar", "elemental W"]}, "unpaired_electrons": {"+1": 0, "0": 1, "-1": null}, "capture_of_a_carrier": {"charge_before": -1, "captures": "hole", "zero_phonon_line_eV": 1.01, "relaxation_energy_eV": 0.16, "mean_phonon_energy_meV": 58, "huang_rhys_factor": null, "classical_barrier_to_nonradiative_capture_eV": null, "emission_peak_if_radiative_eV": 0.86, "emission_width_at_300_K_eV": 0.25}}, "structure": {"cell": {"a": 3.17, "c": 12.492}, "sites": [["W", "2c", "1/3", "2/3", 0.25], ["S", "4f", "1/3", "2/3", 0.6249]], "relaxed_in": "r²SCAN+rVV10", "starting_structure": "a measured one from the Crystallography Open Database"}, "ground_state": {"method": "r²SCAN+rVV10", "program": "our DFT code", "energy_above_hull_meV_per_atom": 0, "magnetic_order": "none"}, "notes_on_the_results": {"notes": ["Aligned by the mean electrostatic potential, HSE06's valence-band top lies 0.23 eV below r²SCAN+rVV10's, and its conduction-band bottom 0.20 eV above r²SCAN+rVV10's, whose gap is 1.15 eV with the supercell's settings. These values leave out spin–orbit coupling, which narrows the ground state's gap by 0.05 eV. Unless it is said below, a deep level stays put while those edges move, so its depth changes by that edge's shift.", "With r²SCAN+rVV10, VASP also relaxed the states that are stable or nearly so in a larger supercell, of 114 atoms whose images lie 13.8 Å apart, and corrected them likewise. That changed their energies by −0.11 eV at +1, −0.04 eV at 0, −0.11 eV at −1 and −0.20 eV at −2. The results include those changes, while the structures, the relaxation that follows a capture and any other state's energy are the first cell's. Counting from the valence-band top, the first cell alone gave (+1/0) at 0.27 eV; (0/−1) at 1.08 eV. Not all of that is settled.", "At a charge of +1, it has 3 W at 2.05 Å, where S had 3 W at 2.41 Å, and lies 0.6 Å off the site. At a charge of 0, with one unpaired electron and 77% of the atoms' spin on two W, it has 3 W at 2.01 to 2.07 Å, where S had 3 W at 2.41 Å, and lies 0.6 Å off the site. At a charge of −1, it has 3 W at 1.80 to 2.56 Å, where S had 3 W at 2.41 Å, and lies 0.7 Å off the site.", "Where a closed shell's last filled and first empty orbitals lay close in energy and were at least partly localised, our DFT code relaxed it in r²SCAN+rVV10 both without spin and as a triplet, in the first supercell. For the charge of −1, where they lay 0.76 eV apart, the triplet was then relaxed in VASP too, and there it lies 0.03 eV higher than the closed shell. So the spin at −1 is unsure in r²SCAN+rVV10. For the charge of −3, where they lay 0.19 eV apart, the triplet was then relaxed in VASP too, and there it puts an electron into the conduction band, and so isn't counted as a state of the defect; its total energy is 0.06 eV lower than the closed shell's. With the true, wider gap the defect might hold such a triplet, so the spin at −3 is unsure in r²SCAN+rVV10. The spins' order may differ in the larger supercell, where they weren't compared. No state with opposed spins and no net moment was sought.", "For the charge of −3 the higher spin is passed over only for how its spread carriers are counted. With the true, wider gap the defect might hold them otherwise than in r²SCAN+rVV10, and that spin might then be the lower. So the energy at a charge of −3 turns on that, and isn't settled.", "At a charge of −1 the defect can capture a hole from the valence-band top, which frees 1.01 eV. The atoms then move, by 1.8 amu^½ Å in mass-weighted distance, and give 0.16 eV to phonons, so the emission peaks at 0.86 eV. By the forces that set off that motion, the phonons' mean energy is 58 meV. That makes the band 0.22 eV wide at half its height in the cold, and 0.25 eV at 300 K. The classical barrier to capture and the Huang–Rhys factor are too sensitive to the small forces that were left on the initial structure to be given. Any error in HSE06's gap passes into these energies. Stiff modes rule the phonons' mean energy, so a Huang–Rhys factor made from it would be a lower bound. In our tests in GaN, this method's emission peaks were 0.15 to 0.9 eV too low.", "This method gives each carrier all of its band edge's move from r²SCAN to HSE06, or none of it, though a carrier may really take a part. Carriers that several atoms near the defect share, or that spread widely only in the larger supercell, are given none, which may leave the calculated state too low at a charge of +1. Carriers in a wide orbital are given all of it, which raises the calculated state by 0.4 eV at a charge of −3, and may be too much. So the energy at a charge of +1 or −3 turns on that, and isn't settled. That leaves the list of stable charges and the level (+1/0) unsettled.", "These numbers aren't settled, and are only for information. The charges that came out stable are +1, 0 and −1. With the Fermi level at the valence-band top, the formation energy came out at 2.04 eV at a charge of +1 and 7.53 eV at −3. Counted from the valence-band top, the runs put the level (+1/0) at 0.34 eV."]}, "run_times": {"this_property": ["Our DFT code, r²SCAN single point, 2 runs (6 atoms): 5 s (98 k-points) and 5 s (432 k-points) on 4 vCPUs (AMD EPYC).", "Our DFT code, r²SCAN single point with band energies, 4 runs (6 atoms): from 4 s (98 k-points, bands at 7 k-points) to 5 s (98 k-points, bands at 21 k-points) on 4 vCPUs (AMD EPYC), summing to 18 s.", "Our DFT code, HSE06 single point with band energies (6 atoms, 243 k-points, bands at 4 k-points): 33 s on 16 vCPUs (AMD EPYC).", "Our DFT code, r²SCAN DFPT Γ-point phonons, permittivity and Born charges with their ground state (6 atoms, 243 k-points, further k-points of its own for the field's response): 18 s on 16 vCPUs (AMD EPYC).", "pydefect, finite-size charge corrections, 25 runs: 1 to 4 s each on 4 vCPUs (AMD EPYC), summing to 67 s.", "Our DFT code, r²SCAN+rVV10 relaxation of a supercell's atoms, to compare its spins, 4 runs (54 atoms, 1 k-point): from 27 s (2 steps) to 5.8 min (spin-polarised, 5 steps) on 4 vCPUs, summing to 9.2 min.", "Its runs, timed or not, include those on the perfect crystal, and any on an element, but not those behind its hull of competing phases."]}}